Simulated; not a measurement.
{"formula": "Mg2Pd3Ag2", "space_group": "R-3m", "property": "electric field gradients and quadrupole couplings", "method": {"name": "r²SCAN", "program": "our DFT code", "known_error": "In our tests on 74 crystals, 83 quadrupole couplings of various elements lay typically 10% from the measured ones, and within 25% four times in five, though small ones can be far off."}, "notes": ["The gradients are for atoms at rest. Vzz is the tensor's principal value of largest size. A coupling is the size of eQVzz/h, for the isotope's tabulated quadrupole moment Q (Stone, IAEA, INDC(NDS)-0833, 2021). A site's number counts its element's sites in the structure's order."], "caution": "Some of these results are doubtful; see the notes after them.", "values": {"sites": {"Mg": {"Vzz_1e21_V_per_m2": 1.41, "asymmetry": 0.0, "Vzz_axis": "along c (towards a neighbouring Pd)", "isotope": "25Mg", "quadrupole_coupling_size_MHz": 6.79, "highest_NQR_line_MHz": 2.04}, "Pd1": {"Vzz_1e21_V_per_m2": -2.43, "asymmetry": 0.0, "isotope": "105Pd", "quadrupole_coupling_size_MHz": 38.8, "highest_NQR_line_MHz": 11.6}, "Pd2": {"Vzz_1e21_V_per_m2": 0.75, "asymmetry": 0.0, "isotope": "105Pd", "quadrupole_coupling_size_MHz": 12.0, "highest_NQR_line_MHz": 3.59}, "Ag": {"Vzz_1e21_V_per_m2": -4.32, "asymmetry": 0.0}}}, "structure": {"cell": {"a": 4.451, "c": 20.815}, "sites": [["Mg", "6c", 0, 0, 0.3917], ["Pd", "3a", 0, 0, 0], ["Pd", "6c", 0, 0, 0.2635], ["Ag", "6c", 0, 0, 0.1328]], "relaxed_in": "r²SCAN", "starting_structure": "a calculated one from the Alexandria database"}, "ground_state": {"method": "r²SCAN", "program": "our DFT code", "energy_above_hull_meV_per_atom": 94, "magnetic_order": "none"}, "notes_on_the_results": {"notes": ["The gradient at Pd1 and Pd2 is what is left of large parts that cancel. In our repeats of gradients over 0.3 × 10²¹ V/m² that passed our other checks, our DFT code's and VASP's sizes differed by over a quarter at 3 of 36 sites of Pd and 12 of 55 of Pt.", "At Pd1, Pd2 and Ag, a coarser mesh of k-points may change the gradient by up to a quarter, or by 0.04 × 10²¹ V/m² where it is small."]}, "run_times": {"this_property": ["Our DFT code, r²SCAN single point with electric field gradients (7 atoms, 4,000 k-points): 13 s on 16 vCPUs (AMD EPYC).", "Our DFT code, r²SCAN single point with electric field gradients (7 atoms, 1,568 k-points): 25 s on 4 vCPUs (AMD EPYC).", "Together these used 5.1 vCPU-minutes."]}}